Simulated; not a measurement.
{"formula": "Y5SbSe4", "space_group": "Immm", "property": "plasma frequency and Fermi velocity", "method": {"name": "r²SCAN+rVV10", "program": "The DFT code and BoltzTraP2 26.3.1", "known_error": "In our tests on 28 metals, its plasma frequencies missed the measured ones by 13% in the median and were mostly too high, most of all in the magnets Fe and FeSn, at 1.7 and 2.6 times the measured."}, "notes": ["BoltzTraP2 interpolated the bands from 7623 irreducible k-points. The sums over the Fermi surface are at 300 K, without spin–orbit coupling. The plasma frequency is Drude's, unscreened. All electrons are taken to have one mean free path λ, which isn't calculated. Correlations that make electrons heavier are left out."], "structure": {"cell": {"a": 4.132, "b": 5.846, "c": 20.55}, "sites": [["Y", "2a", 0, 0, 0], ["Y", "4i", 0, 0, 0.1996], ["Y", "4i", 0, 0, 0.394], ["Sb", "2d", 0.5, 0, 0.5], ["Se", "4j", 0.5, 0, 0.1009], ["Se", "4j", 0.5, 0, 0.2969]], "relaxed_in": "r²SCAN+rVV10", "starting_structure": "a calculated one from the Alexandria database"}, "values": {"plasma_frequency_eV": 5.11, "rms_fermi_velocity_1e5_m_per_s": 7.35, "resistivity_times_mean_free_path_1e-16_ohm_m2": 14.6, "lowest_plasma_frequency_eV": 4.43, "highest_plasma_frequency_eV": 5.66, "resistivity_times_mean_free_path_along_best_axis_1e-16_ohm_m2": 12.4, "resistivity_times_mean_free_path_along_worst_axis_1e-16_ohm_m2": 18.7}, "ground_state": {"method": "r²SCAN+rVV10", "program": "dft", "energy_above_hull_meV_per_atom": 11, "magnetic_order": "none"}, "notes_on_the_results": {"notes": ["The plasma frequency is 5.66 eV along b, 5.16 along a and 4.43 along c, with a root mean square of 5.11. On their own k-mesh, these sums have 0.46 states per eV and atom at the Fermi level.", "The resistivity times λ is 12.4 × 10⁻¹⁶ Ω m² along b, 13.9 along a and 18.7 along c, with a harmonic mean of 14.6."]}, "run_times": {"this_property": ["r²SCAN+rVV10 single point with band energies, 15 runs (10 atoms, 240 k-points): from 11 s (bands at 65 k-points) to 62 s (bands at 1,905 k-points) on 16 vCPUs (AMD EPYC), summing to 8.7 min.", "BoltzTraP2, band interpolation and Boltzmann transport, 5 runs (10 atoms, 7 bands): from 8 s (410 irreducible k-points) to 57 s (2,645 irreducible k-points) on 4 vCPUs (AMD EPYC), summing to 1.7 min.", "BoltzTraP2, band interpolation and Boltzmann transport (10 atoms, 7 bands, 7,623 irreducible k-points): 3.3 min on 32 vCPUs (Intel Xeon).", "Together these used 4.2 vCPU-hours."]}}